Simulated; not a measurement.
{"formula": "C18H32CuN2O16", "space_group": "P-1", "property": "effective masses", "method": {"name": "r²SCAN+rVV10 without spin–orbit coupling or phonons, as the bare bands' conductivity masses, averaged over each edge's carriers at 300 K", "program": "The DFT code and BoltzTraP2 26.3.1"}, "notes": ["A carrier's mass is the harmonic mean over directions.", "The distance to the next band is the least at one k-point, among the states within 0.1 eV of the edge.", "A density-of-states mass is that of one band with both spins which would hold as many carriers.", "The moments are held in their order, which a real crystal may have lost at 300 K. Another order, even of nearly the same energy, can halve or double a heavy mass.", "Values are capped at 50 mₑ. A heavier mass is only rough, and the interpolation's noise can make it far too light.", "Coordinates of k are in the reciprocal axes of the conventional cell.", "The remaining notes are on the crystal's structure and ground state.", "r²SCAN binds monovalent Cu in oxides too weakly against divalent Cu and the metal, by about 0.1 eV for each Cu atom in our test against measurement. So it makes Cu₂O unstable against CuO and Cu, though the real one is stable.", "Without a U, the gap in r²SCAN+rVV10 of a compound with moments on an open d shell can be several times too narrow.", "r²SCAN+rVV10 can choose the wrong magnetic order, or give one to a crystal that really has none."], "caution": "Some of these results are doubtful; see the notes after them.", "structure": {"cell": {"a": 6.489, "b": 9.081, "c": 10.789, "alpha": 111.63, "beta": 98.95, "gamma": 94.76}, "sites": [["N", "2i", 0.2695, 0.3221, 0.613], ["H", "2i", 0.0121, 0.2407, 0.881], ["H", "2i", 0.0255, 0.0253, 0.3724], ["H", "2i", 0.1494, 0.2873, 0.0266], ["H", "2i", 0.1888, 0.5962, 0.2052], ["H", "2i", 0.2359, 0.6107, 0.8824], ["H", "2i", 0.2328, 0.596, 0.4236], ["H", "2i", 0.2475, 0.0257, 0.4926], ["H", "2i", 0.2976, 0.2467, 0.667], ["H", "2i", 0.3274, 0.8849, 0.9466], ["H", "2i", 0.2757, 0.0314, 0.3332], ["H", "2i", 0.3155, 0.1714, 0.8318], ["H", "2i", 0.3224, 0.4258, 0.8651], ["H", "2i", 0.3269, 0.7504, 0.2122], ["H", "2i", 0.3715, 0.0329, 0.7065], ["H", "2i", 0.38, 0.0135, 0.0988], ["H", "2i", 0.5034, 0.5959, 0.8844], ["Cu", "1a", 0, 0, 0], ["C", "2i", 0.1368, 0.2894, 0.2514], ["C", "2i", 0.192, 0.0732, 0.4165], ["C", "2i", 0.1991, 0.3513, 0.404], ["C", "2i", 0.2188, 0.251, 0.4758], ["C", "2i", 0.242, 0.5159, 0.4774], ["C", "2i", 0.2963, 0.584, 0.6186], ["C", "2i", 0.3046, 0.4816, 0.6885], ["C", "2i", 0.3445, 0.5299, 0.8388], ["C", "2i", 0.3536, 0.7639, 0.6871], ["O", "2i", 0.0588, 0.1426, 0.1923], ["O", "2i", 0.135, 0.2143, 0.9308], ["O", "2i", 0.1631, 0.3864, 0.1955], ["O", "2i", 0.1853, 0.7062, 0.2137], ["O", "2i", 0.2709, 0.9266, 0.0305], ["O", "2i", 0.3155, 0.8415, 0.6139], ["O", "2i", 0.3954, 0.1516, 0.7577], ["O", "2i", 0.444, 0.8216, 0.8113]], "relaxed_in": "r²SCAN+rVV10", "starting_structure": "a measured one from the Crystallography Open Database"}, "values": {"electron_mass_mₑ": "over 50", "electron_masses_by_direction_mₑ": {"at 10° from [111]": "over 50", "at 12° from a": "over 50", "at 12° from [01−1]": "over 50"}, "electron_density_of_states_mass_mₑ": 13, "effective_density_of_conduction_states_at_300_K_per_cm3": 1.1e+21, "conduction_bottom_at": "zone-boundary point k = (0, 0, 0.5)", "distance_to_the_next_conduction_band_of_its_spin_eV": 0.68, "distance_to_the_conduction_bottom_of_the_other_spin_eV": 0.68, "hole_mass_mₑ": "over 50", "hole_masses_by_direction_mₑ": {"at 11° from b": "over 50", "at 13° from the normal to the bc plane": "over 50", "at 18° from the normal to the ab plane": "over 50"}, "hole_density_of_states_mass_mₑ": 15, "effective_density_of_valence_states_at_300_K_per_cm3": 1.4e+21, "valence_top_at": "zone-boundary point k = (0, 0.5, −0.5)", "distance_to_the_next_valence_band_of_its_spin_eV": 0.96, "distance_to_the_valence_top_of_the_other_spin_eV": 0.4}, "ground_state": {"method": "r²SCAN+rVV10", "program": "dft", "energy_above_hull_meV_per_atom": 119, "magnetic_order": "ferromagnetic", "kind_of_order_is_decided_in_this_method": false}, "notes_on_the_results": {"notes": ["The conduction band comes within 0.02 eV of its bottom at the zone-boundary point k = (0, 0.5, −0.5) too.", "Electrons, whose edge lies at the zone-boundary point k = (0, 0, 0.5): 66 mₑ at 10° from [111], 200 at 12° from a and 940 at 12° from [01−1], with a harmonic mean of 140. Their band comes within 0.02 eV of that edge at the zone-boundary point k = (0, 0.5, −0.5), where the gap counts as direct. Their density-of-states mass, that of one band with both spins which would hold as many carriers as all their valleys do, is 12.7 mₑ. At the edge's own wavevector, the next band of its spin lies 0.68 eV higher. Among the states within 0.1 eV of the edge, that vertical distance is no smaller. The other spin's edge lies about 0.68 eV higher.", "Holes, whose edge lies at the zone-boundary point k = (0, 0.5, −0.5): 810 mₑ at 11° from b, 5000 at 13° from the normal to the bc plane and 5700 at 18° from the normal to the ab plane, with a harmonic mean of 1900. Their density-of-states mass, that of one band with both spins which would hold as many carriers as all their valleys do, is 14.7 mₑ. At the edge's own wavevector, the next band of its spin lies 0.97 eV lower. Among the states within 0.1 eV of the edge, that vertical distance falls to about 0.96 eV. The other spin's edge lies about 0.40 eV lower.", "HSE06 puts the conduction bottom at Γ, so the electrons' masses may differ from these.", "HSE06 puts the valence top at zone-boundary point k = (0.5, −0.5, 0), so the holes' masses may differ from these.", "The gap of these bands, 1.76 eV, is well under HSE06's, 4.43, but HSE06 can overstate the gaps of such compounds, so either may be the nearer.", "The remaining notes are on the crystal's structure and ground state.", "Its volume ends 7% smaller than in the measured structure from which it began. The calculation leaves out thermal and zero-point expansion.", "The magnetic order is undecided, since the lowest states are too close to rank with confidence."], "on_the_method": {"known_error": "We have no test on magnets or on crystals of molecules or on bands as narrow as its electrons' and holes', whose masses depend strongly on the functional, and whose real carriers often hop as small polarons."}}, "run_times": {"this_property": ["r²SCAN+rVV10 single point with band energies, 5 runs (69 atoms, 96 k-points, spin-polarised): from 1.9 min (bands at 58 k-points) to 3.9 min (bands at 320 k-points) on 16 vCPUs (Intel Xeon), summing to 14 min.", "BoltzTraP2, band interpolation and Boltzmann transport (69 atoms, 3 bands, 58 irreducible k-points): 2 s on 4 vCPUs (Intel Xeon).", "Together these used 3.7 vCPU-hours."]}}